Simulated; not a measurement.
{"formula": "La9In5S21", "space_group": "R3", "property": "relaxed structure and formation energy", "method": {"name": "r²SCAN", "program": "dft", "known_error": "On compounds other than oxides and halides in our tests, it missed measured formation enthalpies by 0.06 eV per atom and volumes by 1.6% on average. Its competing phases and elements may have used any of our builds. Put on one zero, their energies agreed within 0.13 meV per atom in nine of ten, but about one magnetic run in fifty ended in another state."}, "notes": ["A learned potential took the relaxation's first steps, and DFT finished it. No distortion of lower symmetry was looked for, except any that an order of spins or orbitals brings, so the crystal may be unstable against one.", "The hull is built from a list of measured and predicted phases of these elements, in the same method. Most of those were relaxed by a learned potential and then loosely by DFT, which in a few left the potential's cell as it was.", "A label such as La1 counts that element's sites, in the structure's order.", "Our list of phases has no other structure of this formula, so none was compared.", "The relaxed crystal is itself among the listed phases, one from the Materials Project.", "The gap in r²SCAN is typically 20 to 30% too narrow, by our tests."], "caution": "Some of these results are doubtful; see the notes after them.", "values": {"formation_energy_eV_per_atom": -1.901, "energy_above_hull_meV_per_atom": 4, "cohesive_energy_eV_per_atom": 5.03, "band_gap_eV": 2.3, "density_g_per_cm3": 4.78, "volume_Å3_per_atom": 24.81, "magnetic_order": "none", "dimensions_of_bonding": 3, "is_polar": true, "nearest_neighbours_Å": {"In–S": 2.41, "La–S": 2.86}, "neighbours": {"La1": "7 S at 2.90 to 3.10 Å [2 more S at 3.94 to 4.01 Å]", "La2": "8 S at 2.88 to 3.49 Å", "La3, La5 and La6": "8 S (7 at 2.86 to 3.15 and 1 at 3.79 to 3.93 Å) and 2 In at 3.52 to 3.84 Å [more S from 4.19 Å]", "La4": "8 S (7 at 2.88 to 3.11 and 1 at 3.48 Å) [1 more S at 4.17 Å]", "In1 and In3": "6 S at 2.58 to 2.69 Å and 3 La at 3.52 to 3.53 Å [InS₆ octahedron, angles 84 to 98°]", "In2 and In4": "6 S at 2.52 to 2.81 Å", "In5 and In6": "4 S at 2.41 to 2.48 Å [InS₄ tetrahedron, angles 101 to 120°]", "S1, S2, S6, S7, S8, S12, S13 and S14": "1 In at 2.41 to 2.48 Å and 3 La at 2.86 to 3.15 Å", "S3, S5 and S11": "1 In at 2.52 to 2.58 Å and 4 La (3 at 2.92 to 3.07 and 1 at 3.48 to 3.79 Å)", "S4": "2 In at 2.69 and 2.81 Å and 3 La (1 at 2.95, 1 at 3.02 and 1 at 3.05 Å)", "S9": "2 In at 2.69 and 2.81 Å and 4 La (3 at 2.96 to 3.03 and 1 at 3.84 Å)", "S10": "1 In at 2.52 Å and 4 La (3 at 2.93 to 3.04 and 1 at 3.93 Å)"}, "shortest_distances_of_other_pairs_Å": {"In–In": 3.59}, "lowest_mixture_of_other_formulas": [{"formula": "La3InS6", "space_group": "P2_12_12", "share_of_atoms": 0.714, "formation_energy_eV_per_atom": -2.094, "structure_is_from": "the Materials Project"}, {"formula": "La3In5S12", "space_group": "Ia-3d", "share_of_atoms": 0.286, "formation_energy_eV_per_atom": -1.434, "structure_is_from": "Alexandria"}], "energy_above_that_mixture_meV_per_atom": 4}, "structure": {"cell": {"a": 17.764, "c": 19.069}, "sites": [["La", "9b", 0.0226, 0.196, 0], ["La", "9b", 0.0272, 0.204, 0.3236], ["La", "9b", 0.0314, 0.2035, 0.6584], ["La", "9b", 0.1567, 0.6934, 0.4877], ["La", "9b", 0.1586, 0.6938, 0.8301], ["La", "9b", 0.162, 0.695, 0.1645], ["In", "3a", 0, 0, 0.2174], ["In", "3a", 0, 0, 0.4061], ["In", "3a", 0, 0, 0.714], ["In", "3a", 0, 0, 0.9025], ["In", "9b", -0.0062, 0.6637, 0.3518], ["In", "9b", 0.0007, 0.33, 0.8518], ["S", "9b", 0.0015, 0.3357, 0.392], ["S", "9b", -0.0005, 0.6662, 0.8921], ["S", "9b", 0.0146, 0.1317, 0.4689], ["S", "9b", 0.0141, 0.1236, 0.8034], ["S", "9b", 0.0159, 0.1337, 0.1511], ["S", "9b", 0.0122, 0.5472, 0.4067], ["S", "9b", 0.0206, 0.5505, 0.7444], ["S", "9b", 0.0247, 0.5592, 0.0734], ["S", "9b", 0.1237, 0.109, 0.3071], ["S", "9b", 0.1297, 0.1184, 0.9664], ["S", "9b", 0.1353, 0.1173, 0.6483], ["S", "9b", 0.1311, 0.3455, 0.9108], ["S", "9b", 0.1365, 0.3544, 0.5729], ["S", "9b", 0.1324, 0.3567, 0.2409]], "relaxed_in": "r²SCAN", "before_relaxation": {"source": "a calculated one from the Materials Project", "space_group": "R3", "cell": {"a": 17.829, "c": 19.034}, "sites": [["La", "9b", 0.027, 0.1995, 0], ["La", "9b", 0.0275, 0.2034, 0.3283], ["La", "9b", 0.0282, 0.2008, 0.6621], ["La", "9b", 0.1573, 0.6943, 0.495], ["La", "9b", 0.1603, 0.6942, 0.8291], ["La", "9b", 0.1612, 0.6939, 0.1664], ["In", "3a", 0, 0, 0.2218], ["In", "3a", 0, 0, 0.4101], ["In", "3a", 0, 0, 0.7219], ["In", "3a", 0, 0, 0.9101], ["In", "9b", 0, 0.6664, 0.3549], ["In", "9b", 0.0006, 0.3338, 0.8548], ["S", "9b", 0.0002, 0.3351, 0.3937], ["S", "9b", 0.0006, 0.6652, 0.8937], ["S", "9b", 0.0143, 0.1322, 0.474], ["S", "9b", 0.0148, 0.1251, 0.8114], ["S", "9b", 0.0169, 0.1333, 0.1517], ["S", "9b", 0.017, 0.5496, 0.4116], ["S", "9b", 0.019, 0.5516, 0.7454], ["S", "9b", 0.0222, 0.5541, 0.0787], ["S", "9b", 0.1252, 0.1102, 0.3114], ["S", "9b", 0.1324, 0.1179, 0.974], ["S", "9b", 0.1332, 0.1164, 0.6517], ["S", "9b", 0.133, 0.3497, 0.9127], ["S", "9b", 0.1339, 0.3525, 0.5779], ["S", "9b", 0.1358, 0.3556, 0.2451]]}}, "notes_on_the_results": {"notes": ["Through its 7 to 8 S, each La shares faces with 1 to 2 La and 0 to 2 In, edges with 4 La and 1 to 2 In, and corners with 5 to 7 La and 2 to 4 In. Through its 4 to 6 S, each In shares faces with 0 to 6 La and 0 to 1 In, edges with 0 to 3 La, and corners with 3 to 6 La.", "The formation energy is relative to double hcp La, tetragonal In and orthorhombic S₈.", "No moments survive from a start with parallel spins.", "Whether the band gap is direct is left open, since the calculated cell is nearly 3 copies of a smaller one, whose bands it folds together."]}, "run_times": {"relaxation_and_ground_state": ["The learned potential PET-MAD, first guess at the structure, which DFT may not use (70 atoms): 13 s on 4 vCPUs (Intel Xeon).", "r²SCAN single point, 2 runs (70 atoms): 27 s (2×2×2 k-mesh, spin-polarised) and 45 s (3×3×3 k-mesh) on 16 vCPUs.", "r²SCAN relaxation (70 atoms, 2×2×2 k-mesh, 6 steps): 74 s on 16 vCPUs (Intel Xeon).", "r²SCAN single point with band energies, 2 runs (70 atoms, 2×2×2 k-mesh): 39 s (bands at 10 k-points) and 3.3 min (bands at 29 k-points) on 16 vCPUs.", "Together these used 1.7 vCPU-hours."]}}